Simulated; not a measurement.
{"molecule": "MoCl2(CO)3", "what": "How tricarbonyldichloromolybdenum ionises, takes up an electron and breaks into ions, in the gas", "formula": "C3Cl2MoO3", "ligands": {"CO": "carbonyl"}, "about": "Each species is calculated as one molecule in vacuum, in its lowest form found. Molecules are chosen to fill series, and some have never been made.", "series": ["The ions of MCl2(CO)3, in the gas", "The ions of MoClₙ(CO)3, in the gas", "The ions of MoCl2(CO)ₙ, in the gas", "Ions by the loss of Cl from MCl2(CO)3, in the gas", "Ions by the loss of Cl from MoCl2(CO)ₙ, in the gas", "Ions by the loss of CO from MCl2(CO)3, in the gas", "Ions by the loss of CO from MoClₙ(CO)3, in the gas", "Ions by the loss of CO from MoCl2(CO)ₙ, in the gas"], "method": {"program": "PySCF 2.15.1, with density fitting. Our own code converges most of its orbitals, by direct minimisation, moves the atoms, and does some of its sums in a faster order.", "structures": "Relaxed in ωB97X-D3(BJ) and def2-TZVP (def2-SVP on C and H past 12 atoms), with core potentials beyond Kr, and with diffuse s and p functions for an anion. Differences of its forces gave the harmonic vibrations. Hirshfeld's charges and spins rest on spherical, spin-restricted Hartree–Fock atoms in their ground configurations, with fractional fillings.", "search": "A neutral's shapes, conformers and spins were searched with the learned potential OrbMol-v2, and then with DFT. Each ion was relaxed in its likely spins, first in def2-SVP, from the neutral's structure, from forms that the potential proposed and, with up to 8 atoms, from stretched and bent ones. It's the lowest form that any start reached, even if its bonds changed. Other isomers weren't searched for, and may lie lower.", "energies": "Differences of single points on those structures, with all electrons and scalar relativity (X2C), in x2c-TZVPPall with diffuse s, p and d functions (on H, x2c-TZVPall with a diffuse s). Each electronic state is the lowest found in ωB97X-D3(BJ), and the other methods start from it. Open shells are unrestricted, and so is a singlet where that was found to lower it. The main method is ωB97M-V, whose VV10 term is added after convergence, and B2GP-PLYP is a double hybrid. Each species has the spin that is lowest in ωB97M-V, unless all three other functionals put another lower. PBE0, and r²SCAN more so, tend to spread a hole or an extra electron too widely, which makes such ions too stable. An anion counts only if it holds its electron, in ωB97M-V and at its own structure, since the energy of one that doesn't depends on the basis.", "shared_terms": "Every method's value includes the same spin–orbit shift, from two-component X2C with Boettger's screening, in a split-valence basis, with 30% exact and 70% non-collinear Slater exchange, whose spin part is scaled where a transition metal's spin would otherwise change. In tests that scaling itself lowered a state by up to 0.14 eV (2% of an ionisation energy), and which states had it isn't recorded. The shift can also miss much of a degenerate level's lowering, which matters most in small radicals of heavy metals. Adiabatic values and thresholds are for 0 K, with the same unscaled zero-point energies. Vertical ones have none. An affinity is positive where the anion lies below the neutral.", "neutrals_whose_search_was_refined_in_PBE0-D3(BJ)_in_dft": ["CO"]}, "checks_against_measurements": ["On 24 measured vertical ionisation energies of transition metals' compounds (d⁰ and d¹⁰ halides and oxides, metallocenes and two carbonyls), ωB97M-V is off by a mean of 0.22 eV (2.3%), which passes the limit of 5% that was set beforehand, as do its trends. It had no case like this one, so this counts as unchecked.", "On 23 measured adiabatic ionisation energies of transition metals' compounds (small oxides, carbonyls, Cp compounds and three monofluorides), ωB97M-V is off by a mean of 0.22 eV (2.9%), which passes the limit of 5% that was set beforehand, as do its trends. It had no case like this one, so this counts as unchecked.", "On 36 measured adiabatic electron affinities of transition metals' compounds (mostly oxides and carbonyls, with only two halides), ωB97M-V is off by a mean of 0.20 eV (9.8%), which passes the limit of 12% that was set beforehand, as do its trends. It had no case like this one, so this counts as unchecked.", "On 14 measured vertical detachment energies (two thirds of them of metal halides' closed-shell anions), ωB97M-V is off by a mean of 0.13 eV (2.7%), but that is too few to judge. It gave no value for 1 more. Its mean signed error is -2.0%, and its largest is 0.22 eV. Its differences between related molecules are 17% off, and 5 of the 5 that are clearly not zero have the right sign. The other methods' mean errors are PBE0-D3(BJ) 11.1% on 14, r²SCAN-D4 15.0% on 14, B2GP-PLYP-D3(BJ) 5.4% on 14, CCSD(T) 1.2% on 14.", "On 16 measured thresholds of dissociative ionisation (of halomethanes, three hydrides and three carbonyls), ωB97M-V is off by a mean of 0.25 eV (2.1%), which passes the limit of 3% that was set beforehand, as do its trends. It had no case like this one, so this counts as unchecked.", "Vertical affinities and the other thresholds have no check of their own."], "check_of_the_search": "120 of these molecules, of up to 25 atoms, were drawn at random and calculated again from other starts, with twice the search. Of 63 main-group ones, 59 kept their ionisation energies and adiabatic affinity within 0.05 eV (about 0.5% of an ionisation energy), and in 1 a value changed by over 0.2 eV or only one search found the ion. Of 57 with a transition metal, 54 kept their ionisation energies and adiabatic affinity within 0.05 eV (about 0.5% of an ionisation energy), and in none a value changed by over 0.2 eV or only one search found the ion.", "check_in_a_second_code": "Psi4 1.11 repeated ωB97M-V's single points for 56 small molecules drawn at random, from its own first guess and with no search for the electronic state. Of 99 adiabatic ionisation energies and affinities, 88 agree within 0.02 eV (about 0.2% of an ionisation energy, or 1% of an affinity), and 9 differ by over 0.1 eV. In 8 of those Psi4's total energies are the higher, as they would be if it stopped in a higher state. The median difference is 0.3 meV. ", "doubts": ["Some of these results are doubtful; see the notes after them."], "ionisation": {"vertical_ionisation_energy": {"eV": {"ωB97M-V": 8.77, "PBE0-D3(BJ)": 8.81, "r²SCAN-D4": 8.75, "B2GP-PLYP-D3(BJ)": 8.84}, "agreement": "They agree on its sign, and span 0.09 eV (1% of ωB97M-V's).", "of_which_eV": {"spin–orbit": 0.0}}, "adiabatic_ionisation_energy": {"eV": {"ωB97M-V": 8.02, "PBE0-D3(BJ)": 8.35, "r²SCAN-D4": 8.45, "B2GP-PLYP-D3(BJ)": 8.29}, "agreement": "They agree on its sign, and span 0.43 eV (5% of ωB97M-V's).", "of_which_eV": {"zero-point": -0.03, "spin–orbit": -0.01}}, "the_ion's_relaxation_from_the_neutral's_structure_in_ωB97M-V_eV": -0.73, "the_orbital_that_is_emptied_in_ωB97M-V": {"percent_on": {"Mo 4d": 55, "Cl 3p": 22, "O 2p": 12, "C 2p": 7}, "rms_radius_Å": 1.9, "without_that_electron_it_is_a": "doublet"}}, "attachment": {"vertical_electron_affinity": {"eV": {"ωB97M-V": 2.3, "PBE0-D3(BJ)": 2.44, "r²SCAN-D4": 2.43, "B2GP-PLYP-D3(BJ)": 2.45}, "agreement": "They agree on its sign, and span 0.15 eV (7% of ωB97M-V's).", "of_which_eV": {"spin–orbit": 0.0}}, "adiabatic_electron_affinity": {"eV": {"ωB97M-V": 3.15, "PBE0-D3(BJ)": 3.27, "r²SCAN-D4": 3.33, "B2GP-PLYP-D3(BJ)": 3.33}, "agreement": "They agree on its sign, and span 0.18 eV (6% of ωB97M-V's).", "of_which_eV": {"zero-point": 0.02, "spin–orbit": 0.0}}, "anion's_vertical_detachment_energy": {"eV": {"ωB97M-V": 3.87, "PBE0-D3(BJ)": 3.92, "r²SCAN-D4": 3.86, "B2GP-PLYP-D3(BJ)": 4.07}, "agreement": "They agree on its sign, and span 0.21 eV (5% of ωB97M-V's).", "of_which_eV": {"spin–orbit": -0.01}}, "the_ion's_relaxation_from_the_neutral's_structure_in_ωB97M-V_eV": -0.83, "the_extra_electron's_orbital_in_the_relaxed_anion_in_ωB97M-V": {"percent_on": {"Mo 4d": 54, "Cl 3p": 19, "O 2p": 12, "C 2p": 10}, "rms_radius_Å": 1.9, "note": "One of the two states is a broken-symmetry singlet, which can make this orbital too local.", "without_that_electron_it_is_a": "singlet"}}, "breaking": {"a_threshold_is": "The least energy that an electron has to bring, for two parts at rest in their lowest forms. An ion can appear later than that, since no barrier or rate of breaking is calculated, and attachment happens only at the molecule's resonances, which aren't calculated either. A negative threshold means that the step gives out energy. To break a bond into neutrals or an ion pair, an electron usually has to excite the molecule first, which can take several eV more than the energy given. Only the breaks that are listed were calculated, and another, such as one within a ligand or the loss of H2 or HX, may need less.", "breaks": [{"parts": [{"species": "MoCl(CO)3", "name": "tricarbonylchloromolybdenum", "spins": {"MoCl(CO)3": "doublet", "MoCl(CO)3⁺": "triplet", "MoCl(CO)3⁻": "singlet"}, "in_ωB97M-V_eV": {"adiabatic ionisation energy": 8.14, "adiabatic electron affinity": 3.22}}, {"species": "Cl", "name": "chlorine atom", "spins": {"Cl": "doublet", "Cl⁺": "triplet", "Cl⁻": "singlet"}, "in_ωB97M-V_eV": {"adiabatic ionisation energy": 12.99, "adiabatic electron affinity": 3.59}}], "thresholds": [{"bond dissociation energy at 0 K": "MoCl2(CO)3 → MoCl(CO)3 + Cl", "eV": {"ωB97M-V": 3.08, "PBE0-D3(BJ)": 3.04, "r²SCAN-D4": 3.11, "B2GP-PLYP-D3(BJ)": 3.05}, "agreement": "They agree on its sign, and span 0.07 eV (2% of ωB97M-V's).", "of_which_eV": {"zero-point": -0.05, "spin–orbit": -0.04}}, {"dissociative ionisation": "e⁻ + MoCl2(CO)3 → MoCl(CO)3⁺ + Cl + 2 e⁻", "eV": {"ωB97M-V": 11.21, "PBE0-D3(BJ)": 11.47, "r²SCAN-D4": 11.63, "B2GP-PLYP-D3(BJ)": 11.56}, "agreement": "They agree on its sign, and span 0.42 eV (4% of ωB97M-V's).", "of_which_eV": {"zero-point": -0.07, "spin–orbit": -0.04}, "dissociation_energy_of_MoCl2(CO)3⁺_into_these_in_ωB97M-V_eV": 3.2}, {"dissociative ionisation": "e⁻ + MoCl2(CO)3 → MoCl(CO)3 + Cl⁺ + 2 e⁻", "eV": {"ωB97M-V": 16.06, "PBE0-D3(BJ)": 16.02, "r²SCAN-D4": 16.14, "B2GP-PLYP-D3(BJ)": 15.94}, "agreement": "They agree on its sign, and span 0.20 eV (1% of ωB97M-V's).", "of_which_eV": {"zero-point": -0.05, "spin–orbit": -0.01}, "dissociation_energy_of_MoCl2(CO)3⁺_into_these_in_ωB97M-V_eV": 8.04}, {"dissociative attachment": "e⁻ + MoCl2(CO)3 → MoCl(CO)3⁻ + Cl", "eV": {"ωB97M-V": -0.14, "PBE0-D3(BJ)": -0.4, "r²SCAN-D4": -0.4, "B2GP-PLYP-D3(BJ)": -0.64}, "agreement": "They agree on its sign, and span 0.50 eV (357% of ωB97M-V's).", "of_which_eV": {"zero-point": -0.04, "spin–orbit": -0.04}, "dissociation_energy_of_MoCl2(CO)3⁻_into_these_in_ωB97M-V_eV": 3.01}, {"dissociative attachment": "e⁻ + MoCl2(CO)3 → MoCl(CO)3 + Cl⁻", "eV": {"ωB97M-V": -0.51, "PBE0-D3(BJ)": -0.48, "r²SCAN-D4": -0.46, "B2GP-PLYP-D3(BJ)": -0.46}, "agreement": "They agree on its sign, and span 0.05 eV (10% of ωB97M-V's).", "of_which_eV": {"zero-point": -0.05, "spin–orbit": 0.0}, "dissociation_energy_of_MoCl2(CO)3⁻_into_these_in_ωB97M-V_eV": 2.64}, {"ion pair": "e⁻ + MoCl2(CO)3 → MoCl(CO)3⁺ + Cl⁻ + e⁻", "eV": {"ωB97M-V": 7.63, "PBE0-D3(BJ)": 7.95, "r²SCAN-D4": 8.06, "B2GP-PLYP-D3(BJ)": 8.05}, "agreement": "They agree on its sign, and span 0.43 eV (6% of ωB97M-V's).", "of_which_eV": {"zero-point": -0.07, "spin–orbit": 0.0}}]}, {"parts": [{"species": "MoCl2(CO)2", "name": "dicarbonyldichloromolybdenum", "spins": {"MoCl2(CO)2": "triplet", "MoCl2(CO)2⁺": "doublet", "MoCl2(CO)2⁻": "doublet"}, "in_ωB97M-V_eV": {"adiabatic ionisation energy": 8.3, "adiabatic electron affinity": 2.74}}, {"species": "CO", "name": "carbon monoxide", "spins": {"CO": "singlet", "CO⁺": "doublet"}, "in_ωB97M-V_eV": {"adiabatic ionisation energy": 14.21}, "notes": ["No form of CO⁻ was found that holds its electron and lies less than 1 eV above CO, in ωB97X-D3(BJ) and without zero-point energy."]}], "thresholds": [{"bond dissociation energy at 0 K": "MoCl2(CO)3 → MoCl2(CO)2 + CO", "eV": {"ωB97M-V": 0.77, "PBE0-D3(BJ)": 1.02, "r²SCAN-D4": 1.06, "B2GP-PLYP-D3(BJ)": 1.1}, "agreement": "They agree on its sign, and span 0.33 eV (43% of ωB97M-V's).", "of_which_eV": {"zero-point": -0.11, "spin–orbit": 0.0}}, {"dissociative ionisation": "e⁻ + MoCl2(CO)3 → MoCl2(CO)2⁺ + CO + 2 e⁻", "eV": {"ωB97M-V": 9.06, "PBE0-D3(BJ)": 9.47, "r²SCAN-D4": 9.52, "B2GP-PLYP-D3(BJ)": 9.44}, "agreement": "They agree on its sign, and span 0.46 eV (5% of ωB97M-V's).", "of_which_eV": {"zero-point": -0.11, "spin–orbit": 0.0}, "dissociation_energy_of_MoCl2(CO)3⁺_into_these_in_ωB97M-V_eV": 1.05}, {"dissociative ionisation": "e⁻ + MoCl2(CO)3 → MoCl2(CO)2 + CO⁺ + 2 e⁻", "eV": {"ωB97M-V": 14.98, "PBE0-D3(BJ)": 15.0, "r²SCAN-D4": 14.89, "B2GP-PLYP-D3(BJ)": 15.12}, "agreement": "They agree on its sign, and span 0.23 eV (2% of ωB97M-V's).", "of_which_eV": {"zero-point": -0.1, "spin–orbit": 0.0}, "dissociation_energy_of_MoCl2(CO)3⁺_into_these_in_ωB97M-V_eV": 6.97}, {"dissociative attachment": "e⁻ + MoCl2(CO)3 → MoCl2(CO)2⁻ + CO", "eV": {"ωB97M-V": -1.97, "PBE0-D3(BJ)": -1.8, "r²SCAN-D4": -1.77, "B2GP-PLYP-D3(BJ)": -1.94}, "agreement": "They agree on its sign, and span 0.20 eV (10% of ωB97M-V's).", "of_which_eV": {"zero-point": -0.12, "spin–orbit": 0.0}, "dissociation_energy_of_MoCl2(CO)3⁻_into_these_in_ωB97M-V_eV": 1.18}, {"ion pair": "e⁻ + MoCl2(CO)3 → MoCl2(CO)2⁻ + CO⁺ + e⁻", "eV": {"ωB97M-V": 12.24, "PBE0-D3(BJ)": 12.18, "r²SCAN-D4": 12.07, "B2GP-PLYP-D3(BJ)": 12.08}, "agreement": "They agree on its sign, and span 0.17 eV (1% of ωB97M-V's).", "of_which_eV": {"zero-point": -0.12, "spin–orbit": 0.0}}]}], "notes": ["In ωB97M-V the lowest dissociative ionisation here is e⁻ + MoCl2(CO)3 → MoCl2(CO)2⁺ + CO + 2 e⁻, at 9.06 eV. It's the lowest in the other methods too.", "In ωB97M-V the lowest dissociative attachment here is e⁻ + MoCl2(CO)3 → MoCl2(CO)2⁻ + CO, at -1.97 eV. It's the lowest in the other methods too."]}, "structures": [{"species": "MoCl2(CO)3", "spin": "singlet", "spins_relaxed": ["singlet", "triplet", "quintet"], "electronic_energies_of_other_low_spins_over_this_one_eV": {"triplet": {"ωB97M-V": -0.08, "PBE0-D3(BJ)": 0.07, "r²SCAN-D4": 0.12, "B2GP-PLYP-D3(BJ)": 0.18}}, "starts_relaxed": {"by the learned potential": 42, "by DFT": 6}, "in_ωB97X-D3(BJ)": {"parts": [{"part": "Mo", "count": 1, "Hirshfeld_charge_e": 0.46}, {"part": "Cl", "count": 1, "distances_Å": {"Mo–Cl": 2.329}, "Hirshfeld_charge_e": -0.23}, {"part": "Cl", "count": 1, "distances_Å": {"Mo–Cl": 2.288}, "Hirshfeld_charge_e": -0.2}, {"part": "CO", "count": 1, "distances_Å": {"Mo–C": 2.015}, "Hirshfeld_charge_e": -0.01}, {"part": "CO", "count": 2, "distances_Å": {"Mo–C": 1.983}, "Hirshfeld_charge_e": 0.0}], "angles_degrees": {"C–Mo–C": [77, 101], "C–Mo–Cl": [84, 87, 124, 125, 155], "Cl–Mo–Cl": [121]}, "zero_point_energy_eV": 0.754, "atoms_Å": "Mo 0.000 0.000 0.000; Cl 0.341 2.292 -0.233; Cl 1.483 -1.302 1.159; C -0.982 -1.740 -0.265; O -1.570 -2.696 -0.439; C -0.272 -0.063 -1.964; O -0.367 -0.120 -3.094; C -1.834 0.429 0.617; O -2.866 0.665 1.028"}}, {"species": "MoCl2(CO)3⁺", "spin": "doublet", "⟨S²⟩_in_ωB97M-V": 0.75, "spins_relaxed": ["doublet", "quartet"], "electronic_energies_of_other_low_spins_over_this_one_eV": {"quartet": {"ωB97M-V": 0.37, "PBE0-D3(BJ)": 0.4, "r²SCAN-D4": 0.44, "B2GP-PLYP-D3(BJ)": 0.51}}, "starts_relaxed": {"by the learned potential": 40, "by DFT": 5}, "in_ωB97X-D3(BJ)": {"parts": [{"part": "Mo", "count": 1, "Hirshfeld_charge_e": 0.57, "Hirshfeld_spin": 0.72}, {"part": "Cl", "count": 2, "distances_Å": {"Mo–Cl": 2.215}, "Hirshfeld_charge_e": -0.04, "Hirshfeld_spin": 0.11}, {"part": "CO", "count": 1, "distances_Å": {"Mo–C": 2.098}, "Hirshfeld_charge_e": 0.2, "Hirshfeld_spin": -0.01}, {"part": "CO", "count": 2, "distances_Å": {"Mo–C": 2.151}, "Hirshfeld_charge_e": 0.16, "Hirshfeld_spin": 0.04}], "angles_degrees": {"C–Mo–C": [93, 174], "C–Mo–Cl": [89, 113], "Cl–Mo–Cl": [134]}, "zero_point_energy_eV": 0.729, "atoms_Å": "Mo 0.000 0.000 0.000; Cl -0.620 1.960 -0.825; Cl 1.728 -0.682 1.206; C -1.344 -1.547 -0.451; O -2.062 -2.372 -0.689; C 1.163 -0.336 -1.778; O 1.784 -0.492 -2.695; C -1.020 0.497 1.827; O -1.532 0.774 2.781"}}, {"species": "MoCl2(CO)3⁻", "spin": "doublet", "⟨S²⟩_in_ωB97M-V": 0.75, "spins_relaxed": ["doublet", "quartet"], "starts_relaxed": {"by the learned potential": 27, "by DFT": 4}, "in_ωB97X-D3(BJ)": {"parts": [{"part": "Mo", "count": 1, "Hirshfeld_charge_e": 0.32, "Hirshfeld_spin": 0.56}, {"part": "Cl", "count": 1, "distances_Å": {"Mo–Cl": 2.424}, "Hirshfeld_charge_e": -0.4, "Hirshfeld_spin": 0.07}, {"part": "Cl", "count": 1, "distances_Å": {"Mo–Cl": 2.411}, "Hirshfeld_charge_e": -0.38, "Hirshfeld_spin": 0.07}, {"part": "CO", "count": 1, "distances_Å": {"Mo–C": 1.983}, "Hirshfeld_charge_e": -0.17, "Hirshfeld_spin": 0.09}, {"part": "CO", "count": 1, "distances_Å": {"Mo–C": 1.911}, "Hirshfeld_charge_e": -0.21, "Hirshfeld_spin": 0.04}, {"part": "CO", "count": 1, "distances_Å": {"Mo–C": 1.979}, "Hirshfeld_charge_e": -0.15, "Hirshfeld_spin": 0.16}], "angles_degrees": {"C–Mo–C": [80, 83, 91], "C–Mo–Cl": [88, 92, 103, 115, 151, 174], "Cl–Mo–Cl": [95]}, "zero_point_energy_eV": 0.731, "atoms_Å": "Mo 0.000 0.000 0.000; Cl 0.851 2.243 0.350; Cl 2.019 -1.094 0.737; C -0.834 -1.794 -0.134; O -1.362 -2.808 -0.268; C -0.306 -0.067 -1.886; O -0.468 -0.137 -3.030; C -1.868 0.572 0.317; O -2.961 0.852 0.538"}}], "notes_on_the_results": {"doubts": ["ωB97M-V lies 0.37 eV outside the other functionals' range for e⁻ + MoCl2(CO)3 → MoCl2(CO)2⁺ + CO + 2 e⁻ (and over 0.3 eV for 1 more threshold), so the main value is unsure. In smaller compounds of transition metals where it did so, CCSD(T) usually lay towards the others.", "The methods disagree on the spin of MoCl2(CO)3: the triplet is lower in ωB97M-V, by up to 0.08 eV. The relaxed MoCl2(CO)3 is taken as the singlet in every method.", "In ωB97M-V, MoCl2(CO)3 at the anion's structure is a mixture of spins (⟨S²⟩ is 0.48, against 0.00 for a pure singlet), and no energy is corrected for that."]}, "run_times": ["search over shapes, conformers and spins, with the learned potential OrbMol-v2, 3 runs (7 to 9 atoms): 22 to 27 s each on 4 vCPUs (AMD EPYC, Intel Xeon).", "ωB97X-D3(BJ) relaxations of a neutral species, with its vibrations, and its single points in four functionals and with spin–orbit coupling, and its ions at that structure, its Hartree–Fock orbitals and its dipole in small fields, in PySCF, 3 runs (7 to 9 atoms): 2,673 to 3,016 s each on 8 vCPUs (AMD EPYC).", "search over the ions' shapes, conformers and spins, with the learned potential OrbMol-v2, 3 runs (7 to 9 atoms): 39 to 58 s each on 4 vCPUs (AMD EPYC, Intel Xeon).", "ωB97X-D3(BJ) relaxations of a cation, with its vibrations, and its single points in four functionals and with spin–orbit coupling, in PySCF, 3 runs (7 to 9 atoms): 1,426 to 3,345 s each on 8 vCPUs (AMD EPYC).", "ωB97X-D3(BJ) relaxations of an anion, with its vibrations, and its single points in four functionals and with spin–orbit coupling, in PySCF, 3 runs (7 to 9 atoms): 1,537 to 2,852 s each on 8 vCPUs (AMD EPYC, Intel Xeon).", "ωB97X-D3(BJ) relaxations of a neutral species, with its vibrations, and its single points in four functionals and with spin–orbit coupling, and its ions at that structure, its Hartree–Fock orbitals and its dipole in small fields, in PySCF, 2 runs (1 to 2 atoms): 20 to 21 s each on 4 vCPUs (AMD EPYC).", "ωB97X-D3(BJ) relaxations of a cation, with its vibrations, and its single points in four functionals and with spin–orbit coupling, in PySCF, 2 runs (1 to 2 atoms): 14 to 26 s each on 4 vCPUs (AMD EPYC).", "ωB97X-D3(BJ) relaxations of an anion, with its vibrations, and its single points in four functionals and with spin–orbit coupling, in PySCF (1 atoms): 13 s on 4 vCPUs (AMD EPYC).", "ωB97X-D3(BJ) relaxations of an anion, in PySCF (2 atoms): 14 s on 4 vCPUs (AMD EPYC).", "a repeat of two charges' ωB97M-V single points, for the orbital between them, in PySCF (9 atoms): 266 s on 8 vCPUs (Intel Xeon)."]}